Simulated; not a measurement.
{"formula": "LaNpF6", "space_group": "Amm2", "property": "magnetic ground state among collinear orders", "method": {"name": "r²SCAN+U (U = 1 eV on Np)", "program": "dft", "known_error": "Our tests don't give its error for the magnetic order of a compound of Np or Pu, and it can choose the wrong order, or give one to a crystal that really has none."}, "notes": ["The moments are spins alone, and a site's is that within a sphere whose radius is about 0.4 of its atom's shortest bond.", "The values with spin–orbit coupling rest on a further run, with no atom moved and the spins started along c. All the others leave it out. A small change in an actinide's spin doesn't show that the coupling matters little.", "The moments on neptunium are the spins alone, without the orbital moment, which opposes the spin and is usually as large or larger. The real moments on neptunium, and their order, may be quite different, or they may vanish.", "With spin–orbit coupling a gap in r²SCAN+U is usually too narrow, so it needn't be nearer the real one than the gap without."], "caution": "Some of these results are doubtful; see the notes after them.", "structure": {"cell": {"a": 7.308, "b": 4.106, "c": 7.242}, "sites": [["La", "2a", 0, 0, 0], ["Np", "2b", 0.5, 0, 0.3468], ["F", "2a", 0, 0, 0.6691], ["F", "2b", 0.5, 0, 0.6765], ["F", "4c", 0.1713, 0, 0.3379], ["F", "4c", 0.3314, 0, 0.006]], "relaxed_in": "r²SCAN+U (U = 1 eV on Np)", "starting_structure": "a calculated one, made by putting other elements into a structure from the Materials Project or the Crystallography Open Database and relaxing it with the learned potential PET-OMat"}, "values": {"magnetic_order": "ferromagnetic", "kind_of_order_is_decided_in_this_method": false, "net_moment_μB_per_formula_unit": 4.0, "magnetisation_T": 0.43, "site_moments_μB": {"Np": 3.51}, "with_spin_orbit": {"sizes_of_spin_moments_μB": {"Np": 3.39}, "net_spin_moment_μB_per_formula_unit": 3.88}, "without_it_on_the_same_k_points": {"sizes_of_spin_moments_μB": {"Np": 3.51}, "net_spin_moment_μB_per_formula_unit": 4.0}, "list_of_orders": [{"order": "spins opposed in none of the Np–Np pairs at 4.11 Å, none at 7.24 Å and all at 7.31 Å", "energy_meV_per_magnetic_atom": 0.0}, {"order": "spins opposed in none of the Np–Np pairs at 4.11 Å, none at 7.24 Å and half at 7.31 Å", "energy_meV_per_magnetic_atom": 0.0}, {"order": "parallel spins", "energy_meV_per_magnetic_atom": 0}, {"order": "spins opposed in all of the Np–Np pairs at 4.11 Å, all at 7.24 Å and none at 7.31 Å", "energy_meV_per_magnetic_atom": 0.8}]}, "ground_state": {"method": "r²SCAN+U", "program": "dft", "energy_above_hull_meV_per_atom": 47}, "notes_on_the_results": {"notes": ["By their coarse meshes of k-points, the list's energies can be several meV off.", "The magnetic order is undecided, since the lowest states are too close to rank with confidence. One of them has opposed spins and no net moment, and the values are for another.", "This is the lowest state found from nine collinear starts. The list's distances and energies, per Np, are from rougher runs with fewer k-points, on the structure relaxed from parallel spins. With the two compared states relaxed and with the full k-points, the best other state lies within 0.1 meV per Np of it. The list leaves out further states, from +1.0 up.", "The electrons with a U may settle in several states, and this is the lowest that a search found in this cell. An order of f orbitals can distort a crystal far more here than it really does."]}}